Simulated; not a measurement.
{"formula": "La2ZnTiO6", "space_group": "R-3", "property": "lattice thermal conductivity", "of": {"temperature_K": 300}, "method": {"name": "harmonic phonons by finite displacements in r²SCAN", "program": "Our DFT code for the forces and phonopy 4.13 for the interpolation, with our own scripts for the force constants and sums", "known_error": "In our tests of r²SCAN, 11 of 136 crystals with a measured structure had an imaginary mode, and in 7 crystals whose lowest mode was at 20i to 73i cm⁻¹, VASP's lay within 9 cm⁻¹ of it."}, "notes": ["The remaining notes are on the crystal's structure and ground state.", "In a wide-gap oxide of Ti, V, Nb, Ta, Mo or W, the gap in r²SCAN is typically 0 to 15% below the measured edge of absorption, by our tests."], "caution": "Some of these results are doubtful; see the notes after them.", "values": {"conductivity_W_per_m_K": null}, "structure": {"cell": {"a": 5.623, "c": 13.456}, "sites": [["La", "6c", 0, 0, 0.2498], ["Zn", "3a", 0, 0, 0], ["Ti", "3b", 0, 0, 0.5], ["O", "18f", 0.0134, 0.432, 0.2485]], "relaxed_in": "r²SCAN", "starting_structure": "a calculated one from the Alexandria database"}, "ground_state": {"method": "r²SCAN", "program": "our DFT code", "energy_above_hull_meV_per_atom": 10, "magnetic_order": "none"}, "notes_on_the_results": {"notes": ["No conductivity was calculated, since the Boltzmann equation needs every phonon to be real.", "There are imaginary modes at 1 of the 4 wavevectors that were calculated. The lowest calculated mode is 31i cm⁻¹ at Γ. It has 79% of its kinetic energy on O and 21% on La. O moves furthest. So the crystal would distort at 0 K, unless zero-point motion prevents it. Heat can make such a structure stable, which harmonic phonons can't show.", "The remaining notes are on the crystal's structure and ground state.", "The crystal lies 10 meV per atom above another structure of this formula, a measured one (COD 2100561) in space group P2_1/c."]}, "run_times": {"this_property": ["Our DFT code, r²SCAN single point, 13 runs (10 atoms, 128 k-points): 9 to 21 s each on 4 vCPUs (AMD EPYC), summing to 4.1 min.", "Our DFT code, r²SCAN single point, 38 runs (20 atoms, 64 k-points): 11 to 21 s each on 16 vCPUs (AMD EPYC), summing to 9.0 min.", "Our DFT code, r²SCAN DFPT permittivity and Born charges with their ground state (10 atoms, 4×4×4 k-mesh, further k-points of its own for the field's response): 10 s on 16 vCPUs (AMD EPYC).", "phonopy, phonon spectrum and thermal properties from given force constants (10 atoms): 3 s on 4 vCPUs (AMD EPYC).", "phonopy, phonon density of states from given force constants (10 atoms): 2 s on 4 vCPUs (AMD EPYC).", "Together these used 2.7 vCPU-hours."]}}